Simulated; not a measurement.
{"material": "amorphous SiO₂/largely crystalline HfO₂ with an oxide layer of 75% Dy and 25% Sm", "family": "dipole layers between amorphous silica and largely crystalline hafnia", "design": {"dopant": "Dy", "codopant": "Sm", "share": 25}, "added_cations_1e14_per_cm2": {"Dy": 5.44, "Sm": 1.81}, "method": "Learned potentials made this structure. NEP89 quenched the two films, and PET-MAD relaxed them, and then, with every mass set to 25 u, melted the middle of the stack at 5000 K, held it at 3200 K for 4.5 ps, cooled it to 1400 K in 9 ps and then to 100 K, and relaxed it. r²SCAN in our DFT code at 500 eV (PAW, Γ point, dipole correction) then relaxed it for up to 12 steps, towards 0.12 eV/Å. Atoms tagged 0 stayed where the potentials put them, and those tagged 2 moved as one body. The undoped stacks' and crystalline oxides' values were calculated beforehand in our DFT code, with the same PAW files. A threshold shift is the vacuum step of a blank, which is the same stack with a layer of HfO₂, less this stack's. The learned potential is poor for open 4f shells, so it melted Y in place of Dy, and only the DFT relaxation tells the two apart. There Dy is trivalent, with its 4f electrons held in the core, so their levels are left out of the gap. The learned potential is poor for open 4f shells, so it melted Y in place of Sm, and only the DFT relaxation tells the two apart. There Sm is trivalent, with its 4f electrons held in the core, so their levels are left out of the gap.", "check_against_measurements": "This method missed its check: for six elements, differences between mean shifts were 0.32 V off, where 0.25 was allowed and predicting no change gives 0.44. That supports a large change's direction, and not its size. The other quantities are unchecked. Measured with Dy alone, in other stacks: about −0.25 V from a 1 nm cap, of which an unknown share reached the interface (Van Elshocht et al., Journal of Vacuum Science and Technology B 27, 209, 2009). No measured shift was compared for Sm.", "limits": "There is no silicon channel, gate metal or fixed charge, and the layer was put at the interface by hand. The potentials have no explicit long-range electrostatics. PET-MAD's energies favour large dipoles more than r²SCAN's do, so it probably exaggerates differences between layers. The slab's free faces can set its gap. The melt's height is fixed by an assumed volume for each oxide, which the added thickness mostly repeats.", "note": "This is one small glass. Its step scatters from glass to glass by 0.6 to 1.2 V, depending on the layer, so only the mean of many is a prediction. A state's shares are as our DFT code divides it among the atoms, and another division would give other shares.", "caution": "Some of these results are doubtful; see the notes after them.", "zero_of_the_shifts": "The blank only adds HfO₂ to HfO₂, which should shift nothing, yet its vacuum step lies 0.26 ± 0.05 V from that of the stack with no layer, for an unknown cause. So the zero of these shifts is unsure by about that much, and those from the blank were mostly more negative than the measured ones.", "threshold_shift_of_all_cells_V": {"mean": -0.396, "standard_error": 0.062, "cells": 128, "mean_from_the_stack_with_no_layer": -0.131}, "r2SCAN": {"vacuum_step_hafnia_less_silica_eV": -2.022, "slab_gap_eV": 3.794, "highest_filled_state_shares": {"O": 0.95, "Si": 0.02, "Hf": 0.0, "Dy": 0.02, "Sm": 0.01}, "lowest_empty_state_shares": {"O": 0.4, "Si": 0.0, "Hf": 0.6, "Dy": 0.0, "Sm": 0.0}, "threshold_shift_V": 0.16, "largest_force_left_eV_per_angstrom": 0.506, "dopants": {"Dy": {"effective_coordination_number": 5.62, "oxygen_bond_angstrom": 2.274, "share_of_its_oxygens_on_Si": 0.33, "share_of_its_oxygens_on_Hf": 0.67}, "Sm": {"effective_coordination_number": 5.43, "oxygen_bond_angstrom": 2.325, "share_of_its_oxygens_on_Si": 0.56, "share_of_its_oxygens_on_Hf": 0.33}}, "Si_O_Si_bridges": 43, "oxygens_on_one_Si": 10, "O_O_bonds": 0}, "structure_from_the_learned_potentials": {"cell_angstrom": [10.5, 10.5, 29.0], "elements": "O O O O Si O Si O O O O O Si O O Si Si Si O Si Si O O O Si O Si O O Si O O O Si O O O O O Si Si O O Si O O O O O Si Si O O O O O O Si Si O Si O O O Si Si O O Si O O Si O Hf Hf O O O O O O O O O O O O Hf O O Hf Hf O O O Hf Hf O O Hf O Hf Hf O Hf Hf Hf Hf O O Hf O Hf O O O O O O O O O O Hf O O O O Hf Hf Hf Hf O O O O Hf O Hf O O Hf O O O Dy O O O O Dy Dy O O O O Sm O Dy Sm O Dy Dy O", "tags": "01001111001000010100011011110001001000001110110010001011111100011010110121211222221112211222122211121112112111222212111121112122211212222221211111111111111111111111", "positions_angstrom": [[7.958, 3.794, 7.572], [6.283, 8.706, 9.964], [5.118, 6.359, 5.272], [9.864, 5.05, 6.021], [2.902, 9.751, 9.477], [0.409, 3.14, 9.421], [2.829, 2.077, 10.68], [5.765, 5.944, 13.95], [9.252, 0.925, 7.723], [0.346, 1.408, 5.59], [3.441, 5.171, 13.388], [6.62, 9.999, 7.586], [1.799, 3.466, 8.534], [5.679, 4.941, 7.361], [5.818, 0.955, 5.413], [0.231, 6.826, 12.014], [1.825, 1.175, 6.268], [6.956, 9.772, 11.044], [1.164, 7.209, 6.479], [4.845, 2.131, 5.964], [5.746, 4.946, 5.728], [6.422, 4.016, 9.624], [1.379, 2.191, 11.598], [1.703, 10.051, 6.273], [0.011, 2.145, 10.616], [2.972, 8.994, 10.887], [6.798, 5.307, 10.562], [5.41, 5.82, 11.284], [5.318, 7.782, 7.602], [0.31, 5.913, 7.053], [3.46, 8.271, 5.927], [9.111, 4.33, 13.844], [8.858, 8.914, 8.752], [5.643, 9.071, 8.535], [2.42, 0.762, 9.794], [2.117, 8.838, 8.352], [7.311, 4.863, 5.263], [4.976, 3.59, 5.212], [1.847, 2.175, 7.556], [2.095, 8.552, 6.754], [9.1, 7.339, 9.339], [9.501, 7.176, 13.073], [7.646, 0.37, 10.012], [9.296, 1.217, 6.094], [7.631, 4.706, 11.83], [2.972, 3.364, 9.625], [4.357, 10.012, 8.853], [9.771, 6.56, 8.078], [7.766, 6.427, 9.812], [6.4, 3.652, 8.045], [5.002, 7.804, 6.002], [8.697, 2.614, 5.518], [10.186, 7.323, 10.547], [8.28, 0.032, 5.544], [10.152, 0.644, 10.085], [7.826, 8.255, 14.516], [1.438, 7.793, 12.548], [8.962, 0.05, 9.097], [8.396, 3.514, 12.61], [0.67, 5.308, 12.113], [6.719, 10.214, 5.949], [3.318, 1.574, 5.69], [5.481, 2.404, 7.474], [9.923, 9.83, 13.724], [8.829, 8.726, 13.351], [8.514, 4.124, 6.075], [4.072, 2.055, 11.609], [6.064, 8.851, 5.324], [4.681, 6.047, 12.744], [8.129, 9.023, 11.89], [1.253, 4.799, 7.785], [2.854, 8.544, 12.436], [6.337, 2.45, 21.965], [9.079, 9.588, 19.556], [7.802, 2.448, 23.357], [2.723, 2.199, 14.094], [10.269, 4.198, 20.134], [1.084, 5.95, 21.968], [1.084, 9.455, 21.964], [1.087, 2.453, 21.974], [9.06, 9.463, 21.767], [3.848, 7.704, 23.724], [7.826, 3.907, 19.151], [10.4, 2.431, 18.013], [2.456, 9.487, 18.042], [6.654, 4.196, 23.787], [3.811, 9.464, 21.768], [1.232, 0.688, 18.22], [5.095, 0.665, 20.124], [3.846, 4.202, 23.734], [5.224, 7.698, 22.258], [7.806, 5.947, 23.356], [2.427, 7.439, 16.27], [1.409, 7.703, 23.776], [9.062, 2.451, 21.775], [5.218, 0.7, 22.257], [6.317, 4.361, 17.689], [1.876, 0.675, 16.296], [4.761, 0.7, 15.564], [10.468, 0.703, 22.259], [10.392, 9.616, 18.082], [6.056, 7.769, 18.026], [3.674, 9.489, 19.658], [6.659, 7.698, 23.783], [3.766, 6.061, 19.694], [6.491, 0.648, 18.05], [7.806, 9.452, 23.353], [3.954, 2.322, 19.665], [10.329, 0.722, 20.116], [7.854, 0.913, 19.492], [2.556, 5.95, 23.353], [6.334, 9.45, 21.968], [2.555, 2.452, 23.362], [9.094, 4.202, 23.731], [5.417, 2.417, 18.198], [1.402, 0.7, 23.786], [10.305, 2.302, 14.9], [4.96, 4.092, 16.212], [9.84, 7.652, 19.947], [7.695, 4.425, 16.188], [9.093, 0.7, 23.732], [7.509, 9.183, 18.352], [4.69, 4.203, 20.132], [9.032, 5.762, 19.46], [6.651, 0.7, 23.782], [2.547, 2.68, 18.188], [3.844, 0.703, 23.73], [1.406, 4.204, 23.788], [10.471, 7.703, 22.255], [9.162, 2.48, 19.641], [8.425, 2.702, 15.289], [10.47, 4.2, 22.262], [4.941, 5.919, 18.042], [9.061, 5.953, 21.771], [9.098, 7.704, 23.724], [3.814, 5.948, 21.771], [2.555, 9.455, 23.352], [3.811, 2.455, 21.776], [5.218, 4.197, 22.262], [10.226, 5.72, 17.854], [6.335, 5.946, 21.972], [1.073, 4.158, 17.677], [5.128, 7.756, 19.981], [4.989, 9.66, 18.024], [2.561, 0.74, 19.809], [3.946, 5.948, 15.638], [7.438, 6.303, 18.337], [7.466, 2.491, 13.516], [5.264, 7.747, 16.224], [7.602, 1.478, 16.653], [4.67, 0.945, 13.316], [3.542, 2.42, 16.105], [1.938, 4.34, 15.912], [5.891, 10.344, 12.053], [2.568, 7.73, 19.841], [2.941, 9.79, 13.522], [1.034, 0.64, 14.252], [9.346, 2.686, 11.603], [7.821, 6.117, 14.466], [1.496, 3.998, 13.625], [2.215, 5.419, 18.677], [3.639, 9.352, 16.119], [1.2, 7.616, 18.072], [4.106, 7.582, 12.777]]}, "structure_after_r2SCAN": {"cell_angstrom": [10.5, 10.5, 29.0], "elements": "O O O O Si O Si O O O O O Si O O Si Si Si O Si Si O O O Si O Si O O Si O O O Si O O O O O Si Si O O Si O O O O O Si Si O O O O O O Si Si O Si O O O Si Si O O Si O O Si O Hf Hf O O O O O O O O O O O O Hf O O Hf Hf O O O Hf Hf O O Hf O Hf Hf O Hf Hf Hf Hf O O Hf O Hf O O O O O O O O O O Hf O O O O Hf Hf Hf Hf O O O O Hf O Hf O O Hf O O O Dy O O O O Dy Dy O O O O Sm O Dy Sm O Dy Dy O", "tags": "01001111001000010100011011110001001000001110110010001011111100011010110121211222221112211222122211121112112111222212111121112122211212222221211111111111111111111111", "positions_angstrom": [[7.958, 3.794, 7.572], [6.264, 8.724, 9.974], [5.118, 6.359, 5.272], [9.864, 5.05, 6.021], [2.911, 9.731, 9.452], [0.427, 3.116, 9.406], [2.919, 2.018, 10.594], [5.916, 5.839, 13.686], [9.252, 0.925, 7.723], [0.346, 1.408, 5.59], [3.582, 5.081, 13.094], [6.62, 9.999, 7.586], [1.799, 3.466, 8.534], [5.679, 4.941, 7.361], [5.818, 0.955, 5.413], [0.303, 6.819, 11.89], [1.825, 1.175, 6.268], [6.997, 9.737, 11.05], [1.164, 7.209, 6.479], [4.845, 2.131, 5.964], [5.746, 4.946, 5.728], [6.47, 3.973, 9.617], [1.46, 2.112, 11.555], [1.703, 10.051, 6.273], [0.076, 2.075, 10.555], [3.03, 8.948, 10.832], [6.864, 5.333, 10.434], [5.46, 5.866, 11.05], [5.318, 7.782, 7.602], [0.31, 5.913, 7.053], [3.46, 8.271, 5.927], [9.226, 4.293, 13.641], [8.858, 8.914, 8.752], [5.643, 9.071, 8.535], [2.399, 0.732, 9.741], [2.117, 8.838, 8.352], [7.311, 4.863, 5.263], [4.976, 3.59, 5.212], [1.847, 2.175, 7.556], [2.095, 8.552, 6.754], [9.127, 7.367, 9.308], [9.597, 7.11, 12.993], [7.7, 0.353, 10.042], [9.296, 1.217, 6.094], [7.72, 4.76, 11.696], [2.984, 3.355, 9.611], [4.357, 10.012, 8.853], [9.771, 6.56, 8.078], [7.794, 6.463, 9.718], [6.4, 3.652, 8.045], [5.002, 7.804, 6.002], [8.697, 2.614, 5.518], [10.23, 7.422, 10.487], [8.28, 0.032, 5.544], [10.216, 0.574, 10.054], [8.004, 8.164, 14.527], [1.535, 7.723, 12.471], [8.982, 0.033, 9.081], [8.448, 3.53, 12.427], [0.698, 5.296, 11.848], [6.719, 10.214, 5.949], [3.318, 1.574, 5.69], [5.481, 2.404, 7.474], [9.978, 9.793, 13.527], [8.903, 8.645, 13.281], [8.514, 4.124, 6.075], [4.274, 1.926, 11.355], [6.064, 8.851, 5.324], [4.798, 5.999, 12.527], [8.12, 8.876, 11.849], [1.253, 4.799, 7.785], [2.964, 8.464, 12.361], [6.466, 2.343, 21.453], [9.13, 9.521, 18.99], [7.93, 2.341, 22.845], [3.104, 2.178, 13.818], [10.413, 4.087, 19.584], [1.212, 5.844, 21.456], [1.213, 9.348, 21.452], [1.215, 2.347, 21.462], [9.188, 9.357, 21.255], [3.977, 7.597, 23.212], [7.899, 3.838, 18.804], [10.375, 2.341, 17.444], [2.504, 9.404, 17.593], [6.783, 4.089, 23.275], [3.94, 9.358, 21.256], [1.328, 0.59, 17.773], [5.178, 0.542, 19.665], [3.975, 4.095, 23.222], [5.353, 7.592, 21.746], [7.935, 5.84, 22.844], [2.531, 7.371, 15.865], [1.538, 7.596, 23.264], [9.191, 2.344, 21.263], [5.347, 0.594, 21.745], [6.353, 4.268, 17.367], [2.065, 0.653, 15.911], [5.114, 0.684, 15.472], [10.597, 0.597, 21.747], [10.46, 9.542, 17.565], [6.143, 7.677, 17.556], [3.762, 9.389, 19.171], [6.788, 7.592, 23.271], [3.844, 5.981, 19.219], [6.512, 0.49, 17.26], [7.935, 9.345, 22.841], [4.085, 2.194, 19.209], [10.415, 0.634, 19.607], [7.94, 0.829, 18.804], [2.685, 5.844, 22.841], [6.462, 9.343, 21.456], [2.684, 2.345, 22.85], [9.222, 4.096, 23.219], [5.541, 2.273, 17.736], [1.531, 0.594, 23.274], [10.573, 2.338, 14.516], [5.118, 3.999, 15.83], [9.916, 7.565, 19.428], [7.844, 4.243, 15.96], [9.222, 0.593, 23.22], [7.593, 9.081, 17.765], [4.862, 4.108, 19.592], [9.12, 5.665, 18.97], [6.78, 0.594, 23.27], [2.573, 2.614, 17.862], [3.973, 0.597, 23.218], [1.534, 4.098, 23.276], [10.6, 7.596, 21.743], [9.198, 2.356, 19.132], [8.702, 2.638, 15.05], [10.599, 4.093, 21.75], [4.975, 5.85, 17.564], [9.19, 5.846, 21.259], [9.227, 7.598, 23.212], [3.942, 5.841, 21.259], [2.684, 9.348, 22.84], [3.94, 2.349, 21.264], [5.347, 4.09, 21.75], [10.283, 5.645, 17.344], [6.464, 5.84, 21.46], [1.122, 4.073, 17.342], [5.233, 7.641, 19.525], [5.047, 9.493, 17.576], [2.661, 0.632, 19.358], [4.053, 5.868, 15.3], [7.498, 6.187, 17.894], [7.469, 2.529, 13.317], [5.355, 7.654, 15.768], [7.834, 1.206, 16.022], [5.271, 1.45, 13.192], [3.666, 2.367, 15.846], [2.094, 4.275, 15.639], [6.032, 10.388, 12.12], [2.664, 7.646, 19.371], [3.047, 9.664, 13.448], [1.234, 0.57, 13.798], [9.388, 2.63, 11.49], [7.914, 6.034, 14.346], [1.585, 3.929, 13.357], [2.245, 5.363, 18.304], [3.737, 9.27, 15.674], [1.27, 7.532, 17.612], [4.218, 7.516, 12.699]]}, "notes_on_the_results": {"known_limit": "Where our DFT code holds a lanthanide's 4f shell in the core, it uses pslibrary's PAW files with an added f projector. That projector was set by agreement with VASP, so a repeat in VASP isn't wholly independent. "}, "run_times": ["melt and quench of 2 cells with the learned potential PET-MAD, 64 runs (164 atoms): 2,102 to 5,793 s each on 4 vCPUs (AMD EPYC, Intel Xeon).", "r²SCAN relaxation in our DFT code, 128 runs (164 atoms): 162 to 1,256 s each on 16 vCPUs (AMD EPYC, Intel Xeon).", "HSE06 single point in our DFT code, 4 runs (164 atoms): 432 to 1,277 s each on 16 vCPUs (AMD EPYC, Intel Xeon)."]}